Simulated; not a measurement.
{"formula": "TmCoC", "space_group": "P4_2/mmc", "property": "a calculation that gave no result", "of": {"calculation": "the Boltzmann equation for a magnet"}, "method": {"name": "An attempt at harmonic phonons and their coupling to each spin's electrons by linear response in PBEsol, without spin–orbit coupling, and then at the Boltzmann equation", "program": "our DFT code"}, "notes": ["The remaining notes are on the crystal's structure and ground state.", "Tm is calculated as trivalent, with its 4f electrons held in the core, so their moment and levels are left out. Its PAW file is pslibrary's, regenerated with an added f projector that was set by agreement with VASP.", "r²SCAN can give a metal moments that are too large, or that the real one lacks, and can choose the wrong order."], "structure": {"cell": {"a": 3.605, "c": 6.714}, "sites": [["Tm", "2e", 0, 0, 0.25], ["Co", "2b", 0.5, 0.5, 0], ["C", "2c", 0, 0.5, 0]], "relaxed_in": "r²SCAN", "starting_structure": "a calculated one from the Materials Project"}, "ground_state": {"method": "r²SCAN", "program": "our DFT code", "energy_above_hull_meV_per_atom": 0, "magnetic_order_without_4f_moments": "antiferromagnetic"}, "notes_on_the_results": {"notes": ["It was stopped before it finished."]}, "run_times": {"this_calculation": ["Our DFT code, PBEsol single point (24 atoms, 32 k-points, spin-polarised): 43 s on 4 vCPUs (Intel Xeon).", "Our DFT code, PBEsol single point (24 atoms, 245 k-points, spin-polarised): 28 s on 16 vCPUs (Intel Xeon).", "Our DFT code, PBEsol relaxation (24 atoms, 5×5×5 k-mesh, spin-polarised, 12 steps): 86 s on 16 vCPUs (AMD EPYC).", "Our DFT code, PBEsol DFPT electron–phonon coupling with its ground state and Boltzmann resistivity, unfinished (24 atoms, 243 k-points, 9-point q-mesh, spin-polarised): 20 h on 60 vCPUs (Intel Xeon).", "Together these used 1201 vCPU-hours."]}}